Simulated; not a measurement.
{"property": "capture of carriers at a defect's level", "host": "zinc-blende GaP", "formula": "GaP", "space_group": "F-43m", "defect": "Ag on a site of Ga", "symbol": "Ag_Ga", "level": "(-1/-2)", "series": ["Capture at the levels of Ag_Ga in zinc-blende GaP", "Capture at the (-1/-2) level of Ag_Ga in zinc-blende GaP, alone and with a neighbouring defect", "Capture at the (-1/-2) level of defects on a site of Ga in zinc-blende GaP", "Capture at the (-1/-2) level of Ag on a cation's site, in several hosts"], "method": "Every value is calculated by DFT, and not measured, in our plane-wave PAW DFT code. Each is under its method's name: the screened hybrid HSE06; DD-r²SCAN, which is r²SCAN with a share of 1/ε∞ = 0.107 of unscreened exact exchange; the middle-range hybrid HISS; or plain r²SCAN, whose gap is too narrow. The cell has 216 sites, on r²SCAN's lattice, with one mean-value k-point and smooth cutoffs centred on 330 eV (HSE06 and HISS) and 420 eV (DD-r²SCAN and r²SCAN). Each charge's start came from a search of many sites, shapes and spins in r²SCAN and HSE06. HSE06 relaxed those starts. To find two states that a downhill path joins, one charge's structure is then given the other charge and relaxed. Each method relaxed both states at those spins, and followed each along the line through the minima, with closed shells kept unpolarised. Lower electronic states were searched for at both minima's structures, and not at the other points. The points take a looser SCF tolerance than the default, which moved a test's energy by under 0.2 meV. Where the carrier leaves its orbital on the defect, the difference of the two curves is extended as a straight line. Levels have Kumagai and Oba's correction (Phys. Rev. B 89, 195205), and count from that method's own band edges. The ions beyond the cell are added, as a second vibration that a point charge displaces, to the relaxation energies, Huang–Rhys factors, light, barriers and cross-sections. Cross-sections follow Alkauskas, Yan and Van de Walle (Phys. Rev. B 90, 075202), on each method's anharmonic curves. All take HSE06's electron–phonon coupling with the bands within 26 meV of the edge, uncorrected for the cell's charge, and a point charge's Sommerfeld factor at HSE06's harmonic mean mass. That analysis is by our own code. There is no spin–orbit coupling, dispersion term, vibrational entropy or narrowing of the gap by vibrations.", "lab_check": {"result": "This kind missed most of the marks that were set before it was compared with measurements. Only its levels passed. The figures are HSE06's, mostly for Si, Ge and GaN, and no gate oxide or silicon nitride was checked.", "levels": "Passed in HSE06 and DD-r²SCAN, and missed in the other two. 55 of 57 were found, and missed by 0.13 eV on average (10% of the gap), and by up to 0.67. DD-r²SCAN's missed by 0.13, HISS's by 0.18 and r²SCAN's by 0.28. Differences within a host missed by 0.14 eV, which is 90% of their mean size, though those over 0.2 eV had the right sign in 93% of pairs. The only three in oxides (Ga₂O₃ and ZnO) were all about 0.4 eV too shallow (34 to 71% of their depth). HSE06's gaps of GaN and AlN are 8% too narrow, and the other hybrids' 5 to 16% too wide. Oxides' gaps may be further off.", "relaxation_energies": "Missed. 20 were too large by 0.17 eV on average (53% of the measured mean), as an offset and not a factor, and the other hybrids' were larger still. In GaN about 0.07 eV of that comes from how the measured ones are defined. Changes within a host were good to 28%, and those over 0.1 eV had the right sign in 96% of pairs. Ten phonon energies were 37% too low, largely as they leave out the ions beyond the cell.", "light": "Missed. All 16 energies were too low, by 0.45 eV on average (17%; DD-r²SCAN's missed by 12% and HISS's by 11%) and by up to 1.3 in ZnO, though changes over 0.2 eV within a host all had the right sign. Ten widths in GaN were within 11% on average, but their order was unreliable.", "cross_sections": "Missed badly. 30 of 44 got a value. The 16 that release under three times their relaxation energy were off by a median factor of 10, and by up to 10⁵. The other 14 were off by a median factor of about 6,000, and by up to 10¹⁰ or more, nearly all too low, as were all 7 at attractive centres.", "barriers": "Missed. The cross-sections' own had a value for only 11, which missed by 0.02 eV on average, or as much as their size. Of the 16 classical barriers on the curves, 8 were under 0.1 eV, and the rest were 0.12 to 2.3 eV. So a high barrier or a small cross-section here doesn't show that the real capture is slow."}, "known_error": "A random sample, of 69 levels of 25 defects, was repeated in HSE06 in a cell about twice as large, at one k-point. In gaps over 2 eV the levels moved by 0.3% of the gap on average, the relaxation energies by 1.5% of their mean and the barriers by 5% of theirs. In narrower gaps those were 1.3%, 7% and 27%, the last mostly in a few cases. Cross-sections typically moved under twofold, but at worst by over 10⁵ (in Ge). By the later, fuller set of those repeats, about one in nine distances between the minima, and one in seven Huang–Rhys factors, moved by 10% or more. Searching 26 crossings in all coordinates changed their barriers by about 20% of their mean, and lowered 5 by over 0.1 eV. In a small cell, VASP's HSE06 repeated 172 sums of the two relaxation energies to 0.3% of their mean in the wider gaps, and to 0.5% in the narrower. In one more it ended in another electronic state, and was 55% higher. A barrier that rests on an extended curve is rough. Searching 47 defects again, with three times the random moves, found a state that was over 0.1 eV lower at 5 of their 154 stable charges (3%), all in oxides.", "definitions": "Q is the mass-weighted distance along the straight line from the higher charge's minimum (x = 0) to the lower's (x = 1). A charge's relaxation energy is its energy at the other's structure above its own minimum. Its phonon energy is from the cell's curvature along Q about that minimum, and its Huang–Rhys factor counts the phonons in its relaxation. A barrier on the curves is the least classical energy at which the two states meet, with the carrier at its band's edge. Tunnelling or a crossing off the line can make a real activation energy far lower, and a repulsive centre's field adds to it. Marcus's is (released − λ)²/4λ, for the mean relaxation energy λ, where the two are within twofold. A capture is inverted if it releases more than the final charge's relaxation energy. Light's energies are vertical ones, between the level and that band's edge. They're given where they lie in the gap and both charges keep the carrier on the defect, and don't show that it glows. A width is at half height, for a Gaussian. It takes one vibration along the line for all those in the cell, and so is narrower than they would give wherever soft and stiff ones both take part. A cross-section is for direct capture by many phonons alone, into one final structure, and is the coefficient over √(3kT/m), with the density-of-states mass. It leaves out capture through excited or hydrogen-like states, other vibrations, Auger capture and light, so a real one can be far larger. The carrier is taken to be in its band, though many oxides trap holes by themselves. A host's atom between the sites, with an empty site beside it, has sometimes just swung aside by about 1 Å, with its bonds whole. A small v is a vacancy.", "notes_with_values_in_HSE06_unless_they_name_another_method": ["Some of these results are doubtful; see the notes after them."], "band_gap_eV": {"HSE06": 2.26, "DD-r²SCAN": 2.35, "HISS": 2.54, "r²SCAN": 1.85}, "level_above_valence_band_eV": {"HSE06": 0.84, "DD-r²SCAN": 0.9, "HISS": 0.97, "r²SCAN": 0.69}, "distance_between_the_minima_u½Å": {"HSE06": 1.79, "DD-r²SCAN": 1.7, "HISS": 1.78, "r²SCAN": 1.59}, "longest_move_of_an_atom_Å": {"HSE06": 0.07, "DD-r²SCAN": 0.07, "HISS": 0.07, "r²SCAN": 0.06}, "part_of_each_relaxation_energy_from_ions_beyond_the_cell_eV": 0.02, "states": [{"charge": -1, "net_spin_μB": 1, "structure_in_HSE06": "One Ag lies on a 4-fold site of Ga, with 4 P at 2.43 to 2.46 Å.", "relaxation_energy_eV": {"HSE06": 0.13, "DD-r²SCAN": 0.13, "HISS": 0.15, "r²SCAN": 0.1}, "phonon_energy_meV": {"HSE06": 17, "DD-r²SCAN": 17, "HISS": 18, "r²SCAN": 16}, "Huang_Rhys_factor": {"HSE06": 6.9, "DD-r²SCAN": 6.4, "HISS": 7.5, "r²SCAN": 5.4}}, {"charge": -2, "net_spin_μB": 0, "structure_in_HSE06": "One Ag lies on a 4-fold site of Ga, with 4 P at 2.43 Å.", "relaxation_energy_eV": {"HSE06": 0.14, "DD-r²SCAN": 0.13, "HISS": 0.16, "r²SCAN": 0.11}, "phonon_energy_meV": {"HSE06": 17, "DD-r²SCAN": 18, "HISS": 19, "r²SCAN": 17}, "Huang_Rhys_factor": {"HSE06": 7.1, "DD-r²SCAN": 6.6, "HISS": 7.7, "r²SCAN": 5.6}}], "electron_capture": {"reaction": "Ag_Ga(-1) + e⁻ → Ag_Ga(-2)", "centre": "repulsive", "energy_released_eV": {"HSE06": 1.42, "DD-r²SCAN": 1.46, "HISS": 1.57, "r²SCAN": 1.16}, "barrier_on_the_curves_eV": {"HSE06": "over 2.5", "DD-r²SCAN": "over 2.5", "HISS": "over 2.5"}, "Marcus's_barrier_eV": {"HSE06": "over 2.5", "DD-r²SCAN": "over 2.5", "HISS": "over 2.5", "r²SCAN": "over 2.5"}, "emitted_light_eV": {"HSE06": 1.28, "DD-r²SCAN": 1.33, "HISS": 1.41, "r²SCAN": 1.05}, "its_width_at_0_K_eV": {"HSE06": 0.13, "DD-r²SCAN": 0.13, "HISS": 0.15, "r²SCAN": 0.12}, "absorbed_light_that_frees_the_carrier_eV": {"HSE06": 1.55, "DD-r²SCAN": 1.58, "HISS": 1.73, "r²SCAN": 1.26}, "doubts_on_the_cross_section": "In HSE06 the capture releases over three times its relaxation energy, where one vibration gives far too little, and other routes usually take over.", "direct_multiphonon_cross_section_at_300_K_cm²": {"HSE06": "under 1e-24", "DD-r²SCAN": "under 1e-24", "HISS": "under 1e-24", "r²SCAN": "under 1e-24"}, "in_HSE06": {"coupling_eV_per_u½Å": 0.0034, "coupling_taken_at": "Ag_Ga(-2)", "Sommerfeld_factor_at_300_K": 0.027}}, "hole_capture": {"reaction": "Ag_Ga(-2) + h⁺ → Ag_Ga(-1)", "centre": "attractive", "energy_released_eV": {"HSE06": 0.84, "DD-r²SCAN": 0.9, "HISS": 0.97, "r²SCAN": 0.69}, "barrier_rests_on_an_extended_curve_in": "HSE06, DD-r²SCAN, HISS and r²SCAN", "Marcus's_barrier_eV": {"HSE06": 0.91, "DD-r²SCAN": 1.14, "HISS": 1.05, "r²SCAN": 0.78}, "emitted_light_eV": {"HSE06": 0.7, "DD-r²SCAN": 0.77, "HISS": 0.82, "r²SCAN": 0.59}, "its_width_at_0_K_eV": {"HSE06": 0.13, "DD-r²SCAN": 0.12, "HISS": 0.14, "r²SCAN": 0.11}, "absorbed_light_that_frees_the_carrier_eV": {"HSE06": 0.98, "DD-r²SCAN": 1.03, "HISS": 1.13, "r²SCAN": 0.8}, "doubts_on_the_cross_section": "In HSE06 the capture releases over three times its relaxation energy, where one vibration gives far too little, and other routes usually take over. An attractive centre often captures much faster through its hydrogen-like states.", "direct_multiphonon_cross_section_at_300_K_cm²": {"HSE06": 1.1e-22, "DD-r²SCAN": 1.8e-24, "HISS": 2.9e-24, "r²SCAN": 2.7e-21}, "its_range_among_the_hybrids_in_decades": 1.8, "in_HSE06": {"coupling_eV_per_u½Å": 0.02, "coupling_taken_at": "Ag_Ga(-1)", "Sommerfeld_factor_at_300_K": 14.0, "coefficient_at_300_K_cm³_per_s": 1.5e-15, "cross_section_cm²": {"150 K": 1.1e-24, "450 K": 4.9e-21}, "its_activation_energy_near_300_K_eV": 0.23}}, "agreement_between_methods": {"the_level_lies": {"in the gap's lower half": "HSE06, DD-r²SCAN, HISS and r²SCAN"}, "the_lower_barrier_on_the_curves_is": {"the hole's": "HSE06, DD-r²SCAN, HISS and r²SCAN"}, "the_electron's_capture_is": {"inverted": "HSE06, DD-r²SCAN, HISS and r²SCAN"}, "the_hole's_capture_is": {"inverted": "HSE06, DD-r²SCAN, HISS and r²SCAN"}, "range_of_λ_among_the_hybrids_as_percent_of_its_mean": 20}, "atoms_in_HSE06": {"orbital_that_takes_the_carrier": "By Löwdin's projections at x = 0.5 and one k-point, which can make like atoms differ, it has 33% on P4 (mostly p), 12% on Ag1 (mostly d), 9% on P1 (mostly p) and 7% on P2 (mostly p), and 9% on the half of the atoms that is furthest from the defect.", "bonds_and_near_distances_that_change_most_Å_from_-1_to_-2": ["Ga3–P4 2.349 → 2.304", "Ga4–P4 2.345 → 2.304", "Ga1–P1 2.342 → 2.304", "Ga2–P2 2.337 → 2.303", "P4–Ag1 2.462 → 2.431", "P4–Ga5 2.332 → 2.304"], "columns": "atom | place at x = 0, in Å from the defect's middle | move to x = 1, in Å | moments at x = 0 and 1, in μB | Bader charges likewise", "nearest_atoms": ["Ag1 | 0.00 0.00 0.00 | -0.03 -0.02 0.02 | 0.18 0.00 | 0.12 0.09", "P1 | 1.34 1.37 1.49 | 0.03 0.01 -0.06 | 0.08 0.00 | -0.85 -0.87", "P2 | 1.35 -1.48 -1.37 | 0.03 0.06 -0.01 | 0.06 0.00 | -0.86 -0.87", "P3 | -1.45 1.38 -1.38 | 0.02 0.00 0.00 | 0.02 0.00 | -0.89 -0.87", "P4 | -1.40 -1.43 1.44 | -0.03 0.00 -0.01 | 0.29 0.00 | -0.74 -0.87", "Ga1 | 2.66 2.68 0.06 | 0.03 0.02 0.01 | 0.02 0.00 | 0.96 0.96", "Ga2 | 2.67 -0.07 -2.68 | 0.03 0.00 -0.01 | 0.02 0.00 | 0.96 0.96", "Ga3 | -2.73 -2.73 0.01 | -0.02 -0.01 0.06 | 0.02 0.00 | 0.96 0.96", "Ga4 | -2.73 -0.01 2.74 | -0.01 -0.06 0.00 | 0.02 0.00 | 0.96 0.96", "Ga5 | -0.01 -2.76 2.76 | -0.06 0.02 -0.02 | 0.01 0.00 | 0.96 0.96"]}, "curves_in_HSE06": {"columns": "x | Q in u½Å | the cell's energy in eV above its own minimum, of Ag_Ga(-1) | of Ag_Ga(-2). Brackets mark a point that the curve leaves out, as one charge's electrons are changing their state there or before it, and a dash one that wasn't obtained.", "points": ["-4.99 | -8.92 | 2.588 | 3.768", "-3.63 | -6.48 | 1.392 | 2.312", "-1.14 | -2.03 | 0.140 | 0.515", "0.00 | 0.00 | 0.000 | 0.115", "0.25 | 0.45 | 0.007 | 0.065", "0.50 | 0.89 | 0.027 | 0.029", "0.75 | 1.34 | 0.061 | 0.007", "1.00 | 1.79 | 0.108 | 0.000", "2.10 | 3.75 | (0.298) | 0.143", "3.24 | 5.80 | – | 0.604", "4.40 | 7.87 | – | 1.403", "5.61 | 10.03 | – | 2.601"]}, "host_crystal": {"primitive_cell_Å": ["2.7260 -2.7260 0.0000", "-2.7260 0.0000 -2.7260", "2.7260 2.7260 0.0000"], "supercell_matrix": [[-3, -6, -3], [-3, 0, 3], [-3, 0, -3]], "nearest_image_Å": 16.4, "means_over_directions_in_r²SCAN": {"optical_permittivity": 9.38, "static_permittivity": 11.4, "mean_longitudinal_optical_phonon_meV": 49}, "masses_of_one_band_and_valley_in_HSE06": {"electron": {"density_of_states": 0.38, "harmonic_mean": 0.3}, "hole": {"density_of_states": 0.66, "harmonic_mean": 0.23}}}, "notes_on_the_results": {"notes_with_values_in_HSE06_unless_they_name_another_method": ["In this host bonds that should be equal can come out slightly unequal. "]}, "run_times": ["HSE06 relaxation and search for lower electronic states in our DFT code, 3 runs (216 atoms): 26 to 41 s each on one H100.", "HSE06 in our DFT code: both charges' relaxations, the points of both curves, and the searches for lower electronic states (216 atoms): 367 s on one H100.", "HSE06 relaxation of the perfect supercell, and band edges in the primitive cell, in our DFT code (216 atoms): 15 s on one H200.", "HSE06 electron–phonon couplings with the band edges in our DFT code (216 atoms): 317 s on one H100.", "DD-r²SCAN in our DFT code: both charges' relaxations, the points of both curves, and the searches for lower electronic states (216 atoms): 490 s on one H100.", "DD-r²SCAN relaxation of the perfect supercell, and band edges in the primitive cell, in our DFT code (216 atoms): 14 s on one H200.", "HISS in our DFT code: both charges' relaxations, the points of both curves, and the searches for lower electronic states (216 atoms): 356 s on one H100.", "HISS relaxation of the perfect supercell, and band edges in the primitive cell, in our DFT code (216 atoms): 50 s on one H200.", "r²SCAN in our DFT code: both charges' relaxations, the points of both curves, and the searches for lower electronic states (216 atoms): 2,158 s on 32 vCPUs (Intel Xeon 6975P-C).", "r²SCAN relaxation of the perfect supercell, and band edges in the primitive cell, in our DFT code (216 atoms): 59 s on 32 vCPUs (Intel Xeon)."]}